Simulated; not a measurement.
{"formula": "Zr2Si", "space_group": "I4/mcm", "property": "lattice thermal conductivity", "of": {"temperature_K": 600}, "method": {"name": "the phonons' Boltzmann equation with three-phonon, four-phonon and isotope scattering but none by electrons, and wave-like tunnelling between branches, on forces from r²SCAN", "program": "The DFT code, phono3py 4.13 and FourPhonon 1.3, with our own scripts for the force constants", "known_error": "In our test on six metals, against the lattice's part in published calculations that have the electrons' scattering, three came within 15% and three were about 2 to 4 times too high, and four carbides and nitrides that we checked for their high values were 4 to 9 times too high."}, "notes": ["The conductivity is a mean over directions, for the perfect lattice as it is at 0 K, whether or not that survives to this temperature.", "The force constants were fitted to the forces in 108 randomly displaced supercells, without the long-range forces of Born charges, which need a gap.", "In r²SCAN the crystal has no gap, or one of under 0.1 eV. Heat that electrons carry, which is most of a good metal's, is left out, and so is their scattering of phonons. In our test, InAs, InSb and black phosphorus, whose calculated gaps are under 0.1 eV, came within 13% of their measured conductivities. Cu, TiC and θ-TaN came within 15% of the lattice's part in published calculations that have that scattering, but W was 4 times as high. Al was about 2 to 3.5 times as high as published even without it.", "The strongest bonds set the cubic forces' share, which says little of a loosely held atom.", "The carriers' medians are weighted by the heat that each mode carries, and that of the free path needn't be the product of the other two. These medians follow whichever modes still carry the heat, so more scattering can raise them.", "Branches are counted from the lowest at each wavevector.", "The phonons' mesh has 2,106 wavevectors, and a listed mode's share of the heat is that of all its equivalent wavevectors together. The modes nearest Γ also stand for the longer waves that the mesh misses, so their shares, and those of the lowest frequencies, depend on the mesh.", "Tunnelling between branches is in the conductivity, and is left out of the shares of the heat and of the medians. Tunnelling isn't calculated again for any figure in grains, with one isotope or without four-phonon scattering.", "The grains' walls are taken to scatter every phonon.", "The heat capacity and the diffusivity too are the vibrations' alone.", "The supercells' electrons are smeared by 0.2 eV, which weakens any anomaly that comes from the Fermi surface.", "Wavevectors q are in the reciprocal axes of the conventional cell."], "caution": "Some of these results are doubtful; see the notes after them.", "values": {"conductivity_W_per_m_K": 16, "conductivity_by_axis_W_per_m_K": {"a": 16, "b": 16, "c": 17}, "isotopically_pure_conductivity_W_per_m_K": 17, "conductivity_in_100_nm_grains_W_per_m_K": 8.9, "lattice_thermal_diffusivity_mm2_per_s": 7.8, "isochoric_heat_capacity_MJ_per_m3_K": 2.08, "heat_carriers": {"median_free_path_nm": 91, "median_speed_km_per_s": 3.5, "median_lifetime_ps": 25, "percent_of_heat_capacity_that_carries_half_the_heat": 1.8}, "frequency_below_which_heat_is_carried_cm-1": {"50%": 93, "90%": 130}, "percent_of_heat_by_frequency_cm-1": {"0 to 40": 9, "40 to 60": 9, "60 to 80": 13, "80 to 100": 32, "100 to 120": 22, "120 to 140": 7, "140 to 160": 3, "over 160": 5}, "percent_of_heat_by_branch": {"1": 31, "2": 30, "3": 32, "4": 1, "5": 1, "6": 0, "7 to 18": 4}, "modes_that_carry_the_most_heat": [{"branch": 3, "at": "q = (1/9, 0, 0)", "equivalent_wavevectors": 4, "frequency_cm-1": 34, "speed_km_per_s": 6.1, "lifetime_ps": 100, "percent_of_heat": 3.1}, {"branch": 3, "at": "q = (2/9, 1/9, 1/13)", "equivalent_wavevectors": 16, "frequency_cm-1": 83, "speed_km_per_s": 5.8, "lifetime_ps": 37, "percent_of_heat": 2.4}, {"branch": 3, "at": "q = (2/9, 1/9, 2/13)", "equivalent_wavevectors": 16, "frequency_cm-1": 100, "speed_km_per_s": 5.5, "lifetime_ps": 32, "percent_of_heat": 1.9}, {"branch": 3, "at": "q = (1/9, 1/9, 0)", "equivalent_wavevectors": 4, "frequency_cm-1": 49, "speed_km_per_s": 6.0, "lifetime_ps": 66, "percent_of_heat": 1.6}, {"branch": 3, "at": "q = (1/9, 0, 1/13)", "equivalent_wavevectors": 8, "frequency_cm-1": 49, "speed_km_per_s": 6.5, "lifetime_ps": 27, "percent_of_heat": 1.5}, {"branch": 3, "at": "q = (1/9, 1/9, 2/13)", "equivalent_wavevectors": 8, "frequency_cm-1": 81, "speed_km_per_s": 6.0, "lifetime_ps": 34, "percent_of_heat": 1.2}, {"branch": 3, "at": "q = (2/9, 1/9, 0)", "equivalent_wavevectors": 8, "frequency_cm-1": 75, "speed_km_per_s": 5.6, "lifetime_ps": 36, "percent_of_heat": 1.2}, {"branch": 1, "at": "q = (1/9, 0, 0)", "equivalent_wavevectors": 4, "frequency_cm-1": 21, "speed_km_per_s": 3.7, "lifetime_ps": 100, "percent_of_heat": 1.1}], "heat_capacity_weighted_anharmonic_linewidth_percent_of_frequency": 1.1, "cubic_forces_at_classical_thermal_displacements_percent_of_harmonic": 16, "four_phonon_percent_of_heat_carrying_phonons_scattering": 7, "tunnelling_percent_of_conductivity": 1}, "structure": {"cell": {"a": 6.628, "c": 5.298}, "sites": [["Zr", "8h", 0.1576, 0.6576, 0], ["Si", "4a", 0, 0, 0.25]], "relaxed_in": "r²SCAN", "starting_structure": "a measured one from the Crystallography Open Database"}, "ground_state": {"method": "r²SCAN", "program": "dft", "energy_above_hull_meV_per_atom": 0, "magnetic_order": "none"}, "notes_on_the_results": {"notes": ["Its phonons live so long that scattering by electrons, which is left out, may well dominate. So the conductivity may be several times too high, and fall too fast with temperature.", "The conductivity would be 8% higher without four-phonon scattering, and 1% higher in the relaxation-time approximation.", "Our own correction for the longest sound waves, which phono3py's mesh samples poorly, gives 6% of the conductivity.", "A separate calculation of its harmonic spectrum, by frozen waves, found no imaginary mode at its own wavevectors."]}, "run_times": {"this_property": ["Drawing of randomly displaced supercells: 1 s on 4 vCPUs (AMD EPYC).", "r²SCAN single point, 94 runs: from 7 s (18 atoms, 60 k-points) to 51 s (30 atoms, 4×4×4 k-mesh) on 16 vCPUs, summing to 29 min.", "r²SCAN single point, 18 runs (18 atoms): from 28 s to 44 s (both of those: 45 k-points) on 4 vCPUs, summing to 10 min.", "phono3py and FourPhonon, phonon Boltzmann transport with three-phonon scattering and randomly sampled four-phonon processes, after a fit of force constants to given forces (6 atoms, 2,106 three-phonon q-points): 2.0 min on 16 vCPUs (AMD EPYC).", "Together these used 9.1 vCPU-hours."]}}